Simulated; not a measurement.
{"series": "GaN with 4 X on cation sites and 4 O on anion sites, in a cell of 48 formula units, stress-free", "what_changes": "the element X", "about": "These values are gathered from the members' own records, and the series may have further members that aren't given here. A pair of members is compared in the methods that have both. The methods disagree on it if two put it in opposite orders, each by more than any stated margin, and it's otherwise too close to tell if one is within that margin. Signs are counted likewise. A percentage is null where the mean size is within the margin. Agreement between methods doesn't show that they're right.", "quantities": [{"quantity": "the rock salt phase's energy over the wurtzite phase's, in meV per formula unit", "methods_and_checks": ["DFT, from structures that the learned potential PET-MAD proposed. Each semilocal functional has its own relaxations, and any other method is a single point on those of r²SCAN+rVV10. Rock salt's cations are always quasi-random. The nearest checks against measurements follow, for r²SCAN+rVV10. The dopant's share past which rock salt is lower than wurtzite, against where it first appears in films: 33% off on 4 values (mark 25%). This missed our marks. It's 49% against 35 to 40% in AlScN, 37% against 58% in ZnMgO, and 19% against 30% in AlCrN."], "members": [{"member": "Mg", "r²SCAN+rVV10": 737.3, "r²SCAN": 791.5, "PBEsol": 711.7, "LDA": 724.2, "HSE06": 803.5}, {"member": "Zn", "r²SCAN+rVV10": 804.8, "r²SCAN": 859.5, "PBEsol": 781.2, "LDA": 798.5, "HSE06": 871.3}, {"member": "Be", "r²SCAN+rVV10": 833.0, "r²SCAN": 880.9, "PBEsol": 802.4, "LDA": 820.5, "HSE06": 888.0}], "agreement": {"margin": 2.0, "all methods": {"on_each_member's_sign": {"agree": 3, "disagree": 0}, "on_each_pair's_order": {"agree": 3, "disagree": 0}}, "r²SCAN against r²SCAN+rVV10": {"on_each_member's_sign": {"agree": 3, "disagree": 0}, "on_each_pair's_order": {"agree": 3, "disagree": 0}, "mean_difference": 52.3, "mean_absolute_difference_as_percent_of_the_mean_size": 6.6, "mean_absolute_difference_in_changes_between_members_as_percent_of_their_mean_size": 7.1}, "PBEsol against r²SCAN+rVV10": {"on_each_member's_sign": {"agree": 3, "disagree": 0}, "on_each_pair's_order": {"agree": 3, "disagree": 0}, "mean_difference": -26.6, "mean_absolute_difference_as_percent_of_the_mean_size": 3.4, "mean_absolute_difference_in_changes_between_members_as_percent_of_their_mean_size": 7.3}, "LDA against r²SCAN+rVV10": {"on_each_member's_sign": {"agree": 3, "disagree": 0}, "on_each_pair's_order": {"agree": 3, "disagree": 0}, "mean_difference": -10.6, "mean_absolute_difference_as_percent_of_the_mean_size": 1.3, "mean_absolute_difference_in_changes_between_members_as_percent_of_their_mean_size": 7.1}, "HSE06 against r²SCAN+rVV10": {"on_each_member's_sign": {"agree": 3, "disagree": 0}, "on_each_pair's_order": {"agree": 3, "disagree": 0}, "mean_difference": 62.6, "mean_absolute_difference_as_percent_of_the_mean_size": 7.9, "mean_absolute_difference_in_changes_between_members_as_percent_of_their_mean_size": 12.0}}}, {"quantity": "the wurtzite phase's gap, in eV", "methods_and_checks": ["DFT, from structures that the learned potential PET-MAD proposed. Each semilocal functional has its own relaxations, and any other method is a single point on those of r²SCAN+rVV10. The gap counts a defect's level. The nearest checks against measurements follow. The HSE06 gap, against AlScN, AlBN, AlYN and ZnMgO films: 12% off on 13 values (mark 10%); the changes are 39% off; 7 of 8 go the right way. This missed our marks."], "members": [{"member": "Mg", "r²SCAN+rVV10": 2.3, "r²SCAN": 2.3, "PBEsol": 1.82, "LDA": 2.04, "HSE06": 3.19}, {"member": "Zn", "r²SCAN+rVV10": 2.11, "r²SCAN": 2.1, "PBEsol": 1.65, "LDA": 1.87, "HSE06": 3.03}, {"member": "Be", "r²SCAN+rVV10": 2.48, "r²SCAN": 2.49, "PBEsol": 1.96, "LDA": 2.17, "HSE06": 3.37}], "agreement": {"margin": 0.03, "all methods": {"on_each_member's_sign": {"agree": 3, "disagree": 0}, "on_each_pair's_order": {"agree": 3, "disagree": 0}}, "r²SCAN against r²SCAN+rVV10": {"on_each_member's_sign": {"agree": 3, "disagree": 0}, "on_each_pair's_order": {"agree": 3, "disagree": 0}, "mean_difference": 0.0, "mean_absolute_difference_as_percent_of_the_mean_size": 0.3, "mean_absolute_difference_in_changes_between_members_as_percent_of_their_mean_size": 5.4}, "PBEsol against r²SCAN+rVV10": {"on_each_member's_sign": {"agree": 3, "disagree": 0}, "on_each_pair's_order": {"agree": 3, "disagree": 0}, "mean_difference": -0.487, "mean_absolute_difference_as_percent_of_the_mean_size": 21.2, "mean_absolute_difference_in_changes_between_members_as_percent_of_their_mean_size": 16.2}, "LDA against r²SCAN+rVV10": {"on_each_member's_sign": {"agree": 3, "disagree": 0}, "on_each_pair's_order": {"agree": 3, "disagree": 0}, "mean_difference": -0.27, "mean_absolute_difference_as_percent_of_the_mean_size": 11.8, "mean_absolute_difference_in_changes_between_members_as_percent_of_their_mean_size": 18.9}, "HSE06 against r²SCAN+rVV10": {"on_each_member's_sign": {"agree": 3, "disagree": 0}, "on_each_pair's_order": {"agree": 3, "disagree": 0}, "mean_difference": 0.9, "mean_absolute_difference_as_percent_of_the_mean_size": 39.2, "mean_absolute_difference_in_changes_between_members_as_percent_of_their_mean_size": 8.1}}}, {"quantity": "the barrier to uniform reversal by the layered hexagonal structure, in meV per formula unit", "methods_and_checks": ["DFT, from structures that the learned potential PET-MAD proposed. Each semilocal functional has its own relaxations, and any other method is a single point on those of r²SCAN+rVV10. A barrier is its top over the starting state, so it leaves out the larger climb from any lower structure on the way. Barriers have no measured values. The nearest checks against measurements follow, for r²SCAN+rVV10. The steepest slope of a uniform reversal's energy against its polarisation, in stress-free cells, against alloy films' coercive fields: 4.0 times as large on 9 values (mark 50%). This missed our marks. In clamped AlScN it's 6 times. Films switch by nuclei and moving walls. That slope's relative changes, against those of coercive fields: the changes are 39% off; 12 of 14 go the right way. This met our marks."], "members": [{"member": "Mg", "r²SCAN+rVV10": 412.1, "r²SCAN": 419.1, "PBEsol": 393.9, "LDA": 408.4, "HSE06": 415.7}, {"member": "Zn", "r²SCAN+rVV10": 441.3, "r²SCAN": 447.1, "PBEsol": 422.1, "LDA": 439.1, "HSE06": 442.7}, {"member": "Be", "r²SCAN+rVV10": 436.9, "r²SCAN": 440.4, "PBEsol": 416.5, "LDA": 433.6, "HSE06": 436.9}], "agreement": {"margin": 2.0, "all methods": {"on_each_member's_sign": {"agree": 3, "disagree": 0}, "on_each_pair's_order": {"agree": 3, "disagree": 0}}, "r²SCAN against r²SCAN+rVV10": {"on_each_member's_sign": {"agree": 3, "disagree": 0}, "on_each_pair's_order": {"agree": 3, "disagree": 0}, "mean_difference": 5.43, "mean_absolute_difference_as_percent_of_the_mean_size": 1.3, "mean_absolute_difference_in_changes_between_members_as_percent_of_their_mean_size": 12.0}, "PBEsol against r²SCAN+rVV10": {"on_each_member's_sign": {"agree": 3, "disagree": 0}, "on_each_pair's_order": {"agree": 3, "disagree": 0}, "mean_difference": -19.3, "mean_absolute_difference_as_percent_of_the_mean_size": 4.5, "mean_absolute_difference_in_changes_between_members_as_percent_of_their_mean_size": 7.5}, "LDA against r²SCAN+rVV10": {"on_each_member's_sign": {"agree": 3, "disagree": 0}, "on_each_pair's_order": {"agree": 3, "disagree": 0}, "mean_difference": -3.07, "mean_absolute_difference_as_percent_of_the_mean_size": 0.7, "mean_absolute_difference_in_changes_between_members_as_percent_of_their_mean_size": 5.1}, "HSE06 against r²SCAN+rVV10": {"on_each_member's_sign": {"agree": 3, "disagree": 0}, "on_each_pair's_order": {"agree": 3, "disagree": 0}, "mean_difference": 1.67, "mean_absolute_difference_as_percent_of_the_mean_size": 0.4, "mean_absolute_difference_in_changes_between_members_as_percent_of_their_mean_size": 12.3}}}, {"quantity": "the barrier on the lowest free path found, in meV per formula unit", "methods_and_checks": ["DFT, from structures that the learned potential PET-MAD proposed. Each semilocal functional has its own relaxations, and any other method is a single point on those of r²SCAN+rVV10. A barrier is its top over the starting state, so it leaves out the larger climb from any lower structure on the way. On a free path the rows of atoms needn't reverse in step, so its barrier depends on the cell's size. The main method is r²SCAN+rVV10. The other methods have only the saddle that is highest in the main one. Barriers have no measured values. The nearest checks against measurements follow, for r²SCAN+rVV10. The steepest slope of a uniform reversal's energy against its polarisation, in stress-free cells, against alloy films' coercive fields: 4.0 times as large on 9 values (mark 50%). This missed our marks. In clamped AlScN it's 6 times. Films switch by nuclei and moving walls. That slope's relative changes, against those of coercive fields: the changes are 39% off; 12 of 14 go the right way. This met our marks."], "members": [{"member": "Mg", "r²SCAN+rVV10": 108.4, "r²SCAN": 102.3, "PBEsol": 101.2, "LDA": 108.6, "HSE06": 98.7}, {"member": "Zn", "r²SCAN+rVV10": 113.0, "r²SCAN": 107.0, "PBEsol": 106.1, "LDA": 113.7, "HSE06": 103.0}, {"member": "Be", "r²SCAN+rVV10": 114.7, "r²SCAN": 109.3, "PBEsol": 107.2, "LDA": 114.4, "HSE06": 106.1}], "agreement": {"margin": 2.0, "all methods": {"on_each_member's_sign": {"agree": 3, "disagree": 0}, "on_each_pair's_order": {"agree": 2, "disagree": 0, "too_close_to_tell": 1}}, "r²SCAN against r²SCAN+rVV10": {"on_each_member's_sign": {"agree": 3, "disagree": 0}, "on_each_pair's_order": {"agree": 2, "disagree": 0, "too_close_to_tell": 1}, "mean_difference": -5.83, "mean_absolute_difference_as_percent_of_the_mean_size": 5.2, "mean_absolute_difference_in_changes_between_members_as_percent_of_their_mean_size": 11.1}, "PBEsol against r²SCAN+rVV10": {"on_each_member's_sign": {"agree": 3, "disagree": 0}, "on_each_pair's_order": {"agree": 2, "disagree": 0, "too_close_to_tell": 1}, "mean_difference": -7.2, "mean_absolute_difference_as_percent_of_the_mean_size": 6.4, "mean_absolute_difference_in_changes_between_members_as_percent_of_their_mean_size": 9.5}, "LDA against r²SCAN+rVV10": {"on_each_member's_sign": {"agree": 3, "disagree": 0}, "on_each_pair's_order": {"agree": 2, "disagree": 0, "too_close_to_tell": 1}, "mean_difference": 0.2, "mean_absolute_difference_as_percent_of_the_mean_size": 0.4, "mean_absolute_difference_in_changes_between_members_as_percent_of_their_mean_size": 15.9}, "HSE06 against r²SCAN+rVV10": {"on_each_member's_sign": {"agree": 3, "disagree": 0}, "on_each_pair's_order": {"agree": 2, "disagree": 0, "too_close_to_tell": 1}, "mean_difference": -9.43, "mean_absolute_difference_as_percent_of_the_mean_size": 8.4, "mean_absolute_difference_in_changes_between_members_as_percent_of_their_mean_size": 22.2}}}, {"quantity": "the polarisation that reverses by the layered hexagonal structure, in μC/cm²", "methods_and_checks": ["DFT, from structures that the learned potential PET-MAD proposed. Each semilocal functional has its own relaxations, and any other method is a single point on those of r²SCAN+rVV10. The nearest checks against measurements follow, for r²SCAN+rVV10. The polarisation, against the remanent one of AlScN, AlBN, AlYN, AlGdN, GaScN and ZnMgO films: 7% off on 15 values (mark 10%); the changes are 37% off; 6 of 6 go the right way. This met our marks."], "members": [{"member": "Mg", "r²SCAN+rVV10": 128.4, "r²SCAN": 127.8, "PBEsol": 127.9, "LDA": 130.7}, {"member": "Zn", "r²SCAN+rVV10": 129.8, "r²SCAN": 129.1, "PBEsol": 129.4, "LDA": 132.2}, {"member": "Be", "r²SCAN+rVV10": 133.0, "r²SCAN": 132.6, "PBEsol": 132.4, "LDA": 135.1}], "agreement": {"margin": 0.3, "all methods": {"on_each_member's_sign": {"agree": 3, "disagree": 0}, "on_each_pair's_order": {"agree": 3, "disagree": 0}}, "r²SCAN against r²SCAN+rVV10": {"on_each_member's_sign": {"agree": 3, "disagree": 0}, "on_each_pair's_order": {"agree": 3, "disagree": 0}, "mean_difference": -0.567, "mean_absolute_difference_as_percent_of_the_mean_size": 0.4, "mean_absolute_difference_in_changes_between_members_as_percent_of_their_mean_size": 6.5}, "PBEsol against r²SCAN+rVV10": {"on_each_member's_sign": {"agree": 3, "disagree": 0}, "on_each_pair's_order": {"agree": 3, "disagree": 0}, "mean_difference": -0.5, "mean_absolute_difference_as_percent_of_the_mean_size": 0.4, "mean_absolute_difference_in_changes_between_members_as_percent_of_their_mean_size": 4.3}, "LDA against r²SCAN+rVV10": {"on_each_member's_sign": {"agree": 3, "disagree": 0}, "on_each_pair's_order": {"agree": 3, "disagree": 0}, "mean_difference": 2.27, "mean_absolute_difference_as_percent_of_the_mean_size": 1.7, "mean_absolute_difference_in_changes_between_members_as_percent_of_their_mean_size": 6.5}}}]}